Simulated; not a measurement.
{"formula": "Ba2Mg(BO3)2", "space_group": "R-3m", "property": "Seebeck coefficient against doping and temperature", "of": {"carriers": "electrons"}, "method": {"name": "Boltzmann equation at a constant relaxation time, on HSE06's bands with spin–orbit coupling", "program": "The DFT code and BoltzTraP2 26.3.1", "known_error": "In our only tests with gaps over 1 eV in r²SCAN, on three oxides and TiCoSb, whose gaps reach 2.2 eV, it fell short of all 14 measured coefficients, typically by a third. Our tests had bands that were fitted to HSE06's levels at fewer k-points."}, "notes": ["Each mass is that of one parabolic band with as many electrons and the same conductivity or Seebeck coefficient.", "The values without an axis are for grains of all orientations side by side.", "While one sign of carrier conducts, the coefficient depends on how the relaxation time changes with energy, and not on its length. The second set of values has scattering in proportion to the density of states, which in doped crystals missed measurements by more, nearly always falling short, and sometimes had the wrong sign.", "Doping only moves the Fermi level in the static crystal's bands, which is crude at 10²¹ per cm³. Phonon drag and polarons are left out, and whether the crystal can be so doped or so heated isn't calculated.", "The remaining notes are on the crystal's structure and ground state.", "The gap in r²SCAN is typically 20 to 30% too narrow, by our tests."], "caution": "Some of these results are doubtful; see the notes after them.", "values": {"net_doping_per_cm3": [1e+18, 1e+19, 1e+20, 1e+21], "seebeck_coefficient_microvolt_per_K": {"300 K": [-512, -325, -184, -52], "600 K": [-656, -459, -270, -103], "900 K": [-719, -521, -326, -150]}, "seebeck_coefficient_with_scattering_by_density_of_states_microvolt_per_K": {"300 K": [-383, -191, -53, -39], "600 K": [-531, -335, -165, -61], "900 K": [-615, -418, -231, -82]}, "seebeck_coefficient_by_axis_microvolt_per_K": {"a": {"300 K": [-498, -312, -184, -55], "600 K": [-659, -462, -275, -105], "900 K": [-724, -526, -331, -154]}, "c": {"300 K": [-523, -335, -184, -50], "600 K": [-655, -457, -267, -100], "900 K": [-716, -518, -322, -148]}}, "conductivity_over_relaxation_time_1e18_per_ohm_m_s": {"300 K": [0.039, 0.38, 3.2, 30], "600 K": [0.032, 0.32, 3.1, 29], "900 K": [0.03, 0.3, 2.9, 27]}, "conductivity_over_relaxation_time_by_axis_1e18_per_ohm_m_s": {"a": {"300 K": [0.026, 0.25, 2.0, 20], "600 K": [0.02, 0.2, 2.0, 19], "900 K": [0.019, 0.19, 1.9, 18]}, "c": {"300 K": [0.066, 0.64, 5.7, 50], "600 K": [0.055, 0.55, 5.3, 48], "900 K": [0.05, 0.5, 5.0, 45]}}, "fermi_level_above_the_conduction_band_bottom_eV": {"300 K": [-0.07, -0.01, 0.06, 0.22], "600 K": [-0.24, -0.12, 0.01, 0.21], "900 K": [-0.42, -0.24, -0.06, 0.18]}, "conductivity_mass_in_electron_masses": {"300 K": [0.72, 0.74, 0.88, 0.93], "600 K": [0.89, 0.89, 0.91, 0.97], "900 K": [0.95, 0.95, 0.96, 1.0]}, "seebeck_mass_in_electron_masses": {"300 K": [1.2, 1.2, 1.8, 1.8], "600 K": [1.8, 1.8, 1.9, 1.9], "900 K": [1.9, 1.9, 1.9, 2.0]}, "highest_power_factor_over_relaxation_time_1e10_W_per_m_K2_s": {"300 K": 14, "600 K": 33, "900 K": 62}, "doping_at_that_power_factor_per_cm3": {"300 K": 3e+20, "600 K": 5e+20, "900 K": 1e+21}, "seebeck_coefficient_at_that_power_factor_microvolt_per_K": {"300 K": -124, "600 K": -146, "900 K": -150}, "gap_of_these_bands_eV": 6.61}, "structure": {"cell": {"a": 5.352, "c": 16.563}, "sites": [["Ba", "6c", 0, 0, 0.2238], ["Mg", "3a", 0, 0, 0], ["B", "6c", 0, 0, 0.4101], ["O", "18h", 0.1495, 0.8505, 0.5908]], "relaxed_in": "r²SCAN", "starting_structure": "a measured one from the Crystallography Open Database"}, "ground_state": {"method": "r²SCAN", "program": "dft", "energy_above_hull_meV_per_atom": 0, "magnetic_order": "none"}, "notes_on_the_results": {"notes": ["HSE06's levels were calculated at every k-point. A rough fit to them, from r²SCAN's bands, served only to choose the first of those k-points.", "The bands have a gap of 6.61 eV, against a gap of 5.60 eV in r²SCAN with spin–orbit coupling.", "Within 0.3 eV of their bottom, the conduction bands have minima at Γ (one valley).", "The sums count the calculated bands' states within 1.2 eV of the band edges, with BoltzTraP2's limit on the Fermi function's argument (fd._FD_XMAX) set to 60. For the second set, our script finds the mean squared velocity at each energy in bins of 0.005 meV, on up to eight randomly shifted k-meshes.", "BoltzTraP2 interpolated the bands from 112 k-points that symmetry leaves distinct, and misses further points near the edges by about 1 meV. As a check, the sums were repeated with those further points in the interpolation, with other random shifts. That changes the given tables of Seebeck coefficients and conductivities by 1% or less, with a coefficient's size taken as at least 86 μV/K and at most 500.", "The highest power factor is sought among the dopings of 10¹⁷ to 10²¹ per cm³ that give the coefficient the carriers' own sign, and leave the Fermi level within 0.5 eV of the gap. At 900 K it is still rising at one of those limits."]}, "run_times": {"this_property": ["r²SCAN+SOC single point with band energies, 4 runs (11 atoms, 108 k-points): from 7 s (bands at 10 k-points) to 17 s (bands at 76 k-points) on 16 vCPUs (AMD EPYC), summing to 45 s.", "Gaussian-process model of a hybrid's correction to the bands, 4 runs: 1 to 2 s each on 4 vCPUs (AMD EPYC), summing to 6 s.", "HSE06+SOC single point with band energies, 4 runs (11 atoms, 50 k-points, light settings): from 52 s (bands at 15 k-points) to 12 min (bands at 140 k-points) on 16 vCPUs, summing to 16 min.", "BoltzTraP2, band interpolation and Boltzmann transport, 2 runs (11 atoms, 12 bands): 27 s (140 irreducible k-points) and 31 s (112 irreducible k-points) on 4 vCPUs (AMD EPYC).", "BoltzTraP2, band interpolation and search for valleys (11 atoms, 12 bands, 112 irreducible k-points): 3 s on 4 vCPUs (AMD EPYC).", "Together these used 4.5 vCPU-hours."]}}